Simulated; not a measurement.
{"formula": "Ti5BBi3", "space_group": "P6_3/mcm", "property": "Bader charges", "method": {"name": "r²SCAN, with Bader's analysis of the density", "program": "our DFT code", "known_error": "In our tests on over 100 crystals, our DFT code's and VASP's mean charges of an element differed by 0.01 e in the median, and by about 0.3 e at most, in perchlorates, where our DFT code's match a calculation with all the electrons."}, "notes": ["Sites are numbered by element in the order of the structure's list, and are given only where an element's atoms differ by 0.05 e or more.", "A Bader charge is not an oxidation state: in a salt it's usually smaller, and in an alloy it also counts how the atoms share the space.", "Our own script averages the atoms' charges, and gives any maximum of the density on a bond between two like atoms of a non-metal or metalloid to those atoms.", "Electrons between the atoms, as in an electride, count as an atom's unless the density has a maximum there.", "The values leave out spin–orbit coupling."], "structure": {"cell": {"a": 8.264, "c": 5.524}, "sites": [["Ti", "4d", "1/3", "2/3", 0], ["Ti", "6g", 0.2196, 0, 0.25], ["B", "2b", 0, 0, 0], ["Bi", "6g", 0.604, 0, 0.25]], "relaxed_in": "r²SCAN", "starting_structure": "a calculated one from the Alexandria database"}, "values": {"mean_charges_e": {"Ti": 1.14, "B": -1.72, "Bi": -1.32}, "charges_of_unlike_sites_e": {"Ti1": 0.93, "Ti2": 1.28}, "mean_basin_volumes_Å3": {"Ti": 12.0, "B": 14.7, "Bi": 29.6}}, "ground_state": {"method": "r²SCAN", "program": "our DFT code", "energy_above_hull_meV_per_atom": 65, "magnetic_order": "none"}, "run_times": {"this_property": ["Our DFT code, r²SCAN single point with Bader charges (18 atoms, 324 k-points): 45 s on 4 vCPUs (Intel Xeon)."]}}